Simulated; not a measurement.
{"formula": "Ti2CS", "space_group": "P6_3/mmc", "property": "relaxed structure and ground state", "method": {"name": "r²SCAN+D4", "program": "dft", "in_general": "The crystal is relaxed with density functional theory in a plane-wave PAW code, using r²SCAN+D4, with spin. That is r²SCAN, a meta-GGA functional, with the D4 correction for dispersion forces. DFT starts from a learned potential's guess (PET-MAD or PET-OMat) where that lies near the starting structure, and from the starting structure too where the guess goes far. A few collinear magnetic orders are tried wherever a moment survives, and the relaxation keeps the starting symmetry unless such an order lowers it. All this is at 0 K, for perfectly ordered crystals, without zero-point energy, spin–orbit coupling or a Hubbard U. D4 adds an attraction between pairs of atoms, whose strength goes by their elements, their numbers of neighbours and their estimated charges, and a term for triples. For many elements the pairs' strength can change abruptly with the number of neighbours, which put steps of up to 40 meV per atom in the energies of their measured crystals as we scaled the cells. Such steps turned up with Be, Na, Mg, K, Ca, Cr, Mn, Fe, Co, Ni, Rb, Sr, Tc, Ru, Pd, In, Sn, Cs, Ba, Eu, Re, Os, Tl and Pb, though seldom with some of them. Smaller ones, of up to about 7 meV per atom, also turned up with some of the other elements, most often Mo and W."}, "values": {"volume_Å3_per_atom": 12.36, "density_g_per_cm3": 4.69, "formation_energy_eV_per_atom": -1.466, "band_gap_eV": 0.0, "magnetic_order": "none"}, "structure": {"cell": {"a": 3.194, "c": 11.194}, "sites": [["Ti", "4f", "1/3", "2/3", 0.5991], ["C", "2a", 0, 0, 0], ["S", "2c", "1/3", "2/3", 0.25]], "relaxed_in": "r²SCAN+D4", "starting_structure": "a measured one from the Crystallography Open Database", "before_relaxation": {"space_group": "P6_3/mmc", "cell": {"a": 3.21, "c": 11.2}, "sites": [["Ti", "4f", "1/3", "2/3", 0.599], ["C", "2a", 0, 0, 0], ["S", "2c", "1/3", "2/3", 0.25]]}}, "measured": ["Measured at an unlisted temperature: a = 3.210 Å and c = 11.200 Å (Wyckoff, Crystal Structures, volume 1, 1963; COD 9008971). The relaxed volume is 1.1% smaller. In the measured cell, the relaxed fractional coordinates put every atom within 0.01 Å of its measured place."], "notes_on_the_results": {"notes": ["Relaxed Ti₂CS: space group P6_3/mmc, 8 atoms in the primitive cell, 12.36 Å³ per atom, 4.69 g/cm³", "Neighbours: Ti has 3 C at 2.15 Å, 3 S at 2.50 Å and 10 Ti (3 at 2.89, 6 at 3.19 and 1 at 3.38 Å) [TiC₃S₃ octahedron, angles 79 to 96°]. C has 6 Ti at 2.15 Å. S has 6 Ti at 2.50 Å.", "Formation energy: −1.466 eV per atom, from ω-Ti (space group P6/mmm; r²SCAN+D4 puts this form 18 meV per atom lower than hcp Ti), graphite (space group P6_3/mmc) and orthorhombic S₈ (space group Fddd).", "Magnetism: no moments. No lower state came from starting with parallel spins.", "Band gap (r²SCAN+D4): none, so it is a metal. Its electrons could fill whole bands, but these overlap the next by at least 0.98 eV. The density of states at the Fermi level, averaged over about 0.1 eV, is 0.23 per eV per atom."]}, "run_times": {"this_calculation": ["r²SCAN+D4 single point, 5 runs (8 atoms): from 4 s (484 k-points, light settings) to 24 s (484 k-points, spin-polarised, light settings) on 4 vCPUs (Intel Xeon), summing to 59 s.", "r²SCAN+D4 relaxation (8 atoms, 576 k-points, 6 steps): 44 s on 4 vCPUs (Intel Xeon).", "r²SCAN+D4 single point with band energies (8 atoms, 576 k-points, bands at 204 k-points): 9 s on 4 vCPUs (AMD EPYC).", "Together these used 7.5 vCPU-minutes."]}}